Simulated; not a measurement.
{"formula": "NaSrFeH6", "space_group": "F-43m", "property": "Bader charges", "method": {"name": "r²SCAN, with Bader's analysis of the density", "program": "our DFT code", "known_error": "In our tests on over 100 crystals, our DFT code's and VASP's mean charges of an element differed by 0.01 e in the median, and by about 0.3 e at most, in perchlorates, where our DFT code's match a calculation with all the electrons."}, "notes": ["A Bader charge is not an oxidation state: in a salt it's usually smaller, and in an alloy it also counts how the atoms share the space.", "Our own script averages the atoms' charges, and gives any maximum of the density on a bond between two like atoms of a non-metal or metalloid to those atoms.", "The remaining notes are on the crystal's structure and ground state.", "r²SCAN can choose the wrong magnetic order, or give one to a crystal that really has none.", "r²SCAN puts the magnetic metals Cr, Fe and Co too low in energy beside many of their compounds, so this crystal's energy above the hull may be too high."], "caution": "The crystal's structure or ground state is in some doubt; see the notes after the results.", "structure": {"cell": {"a": 7.309}, "sites": [["Na", "4a", 0, 0, 0], ["Sr", "4b", 0.5, 0.5, 0.5], ["Fe", "4c", 0.25, 0.25, 0.25], ["H", "24g", 0.0327, 0.25, 0.25]], "relaxed_in": "r²SCAN", "starting_structure": "a calculated one, made by putting other elements into a structure from the Materials Project or the Crystallography Open Database and relaxing it with the learned potential PET-OMat"}, "values": {"mean_charges_e": {"Na": 0.86, "Sr": 1.53, "Fe": 0.62, "H": -0.5}, "mean_basin_volumes_Å3": {"Na": 9.3, "Sr": 18.1, "Fe": 11.2, "H": 9.8}}, "ground_state": {"method": "r²SCAN", "program": "our DFT code", "energy_above_hull_meV_per_atom": 29, "magnetic_order": "antiferromagnetic"}, "notes_on_the_results": {"notes": ["The remaining notes are on the crystal's structure and ground state.", "In its magnetic order, a distortion strains the crystal by up to 2.0% and shifts atoms by up to 0.04 Å, which is averaged out in the structure that is given.", "Without a U, the gap in r²SCAN of a compound with moments on an open d shell can be several times too narrow."]}, "run_times": {"this_property": ["Our DFT code, r²SCAN single point with Bader charges (18 atoms, 192 k-points, spin-polarised): 35 s on 4 vCPUs (Intel Xeon)."]}}